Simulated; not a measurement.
{"formula": "CsCrUO6", "space_group": "P2_1/c", "property": "electric field gradients and quadrupole couplings", "method": {"name": "r²SCAN+U (U = 1 eV on Cr and 1 eV on uranium)", "program": "dft", "known_error": "In our tests on 74 crystals, none a known magnet or with a U, 83 quadrupole couplings lay typically 10% from the measured ones, but small ones can be far off, and in four salts with nearly degenerate d orbitals Fe's Mössbauer splittings were mostly 1.6 to 3 times too large."}, "notes": ["The gradients are for atoms at rest. Vzz is the tensor's principal value of largest size. A coupling is the size of eQVzz/h, for the isotope's tabulated quadrupole moment Q (Stone, IAEA, INDC(NDS)-0833, 2021). A site's number counts its element's sites in the structure's order.", "Spin–orbit coupling is left out, which can move the gradients at and beside U. In our tests it moved some heavy elements' by next to nothing, and Bi's in Bi₂Se₃ by over half.", "The gradients are those of the magnetic state, whose order, uneven filling of the orbitals or slight distortion can give a site a gradient or an asymmetry that the structure's symmetry forbids. Where it makes a site's atoms differ, the largest is given. An NQR line leaves out the hyperfine field of that order, which would split it.", "The remaining notes are on the crystal's structure and ground state.", "In our tests on oxides, the gap in r²SCAN with a U missed measured ones by 0.5 eV on average, and was about as often too wide as too narrow.", "With spin–orbit coupling a gap in r²SCAN+U is usually too narrow, so it needn't be nearer the real one than the gap without.", "r²SCAN+U can choose the wrong magnetic order, or give one to a crystal that really has none."], "caution": "The crystal's structure or ground state is in some doubt; see the notes after the results.", "values": {"sites": {"Cs": {"Vzz_1e21_V_per_m2": -5.93, "asymmetry": 0.54, "isotope": "133Cs", "quadrupole_coupling_size_MHz": 0.492, "highest_NQR_line_MHz": 0.102}, "Cr": {"Vzz_1e21_V_per_m2": 10.6, "asymmetry": 0.08, "isotope": "53Cr", "quadrupole_coupling_size_MHz": 38.4, "highest_NQR_line_MHz": 19.2}, "U": {"Vzz_1e21_V_per_m2": null}, "O1": {"Vzz_1e21_V_per_m2": 1.28, "asymmetry": 0.43, "Vzz_axis": "at 16° to its shortest bond (to Cr)", "isotope": "17O", "quadrupole_coupling_size_MHz": 0.79, "highest_NQR_line_MHz": 0.229}, "O2": {"Vzz_1e21_V_per_m2": 1.89, "asymmetry": 0.02, "Vzz_axis": "towards a neighbouring U", "isotope": "17O", "quadrupole_coupling_size_MHz": 1.17, "highest_NQR_line_MHz": 0.351}, "O3": {"Vzz_1e21_V_per_m2": 1.87, "asymmetry": 0.12, "Vzz_axis": "towards a neighbouring U", "isotope": "17O", "quadrupole_coupling_size_MHz": 1.16, "highest_NQR_line_MHz": 0.346}, "O4": {"Vzz_1e21_V_per_m2": 5.34, "asymmetry": 0.22, "Vzz_axis": "towards a neighbouring Cr", "isotope": "17O", "quadrupole_coupling_size_MHz": 3.3, "highest_NQR_line_MHz": 0.982}, "O5": {"Vzz_1e21_V_per_m2": -4.42, "asymmetry": 0.72, "Vzz_axis": "at 81° to its shortest bond (to Cr)", "isotope": "17O", "quadrupole_coupling_size_MHz": 2.73, "highest_NQR_line_MHz": 0.757}, "O6": {"Vzz_1e21_V_per_m2": 5.62, "asymmetry": 0.43, "Vzz_axis": "towards a neighbouring Cr", "isotope": "17O", "quadrupole_coupling_size_MHz": 3.48, "highest_NQR_line_MHz": 1.01}}}, "structure": {"cell": {"a": 7.405, "b": 8.36, "c": 10.562, "beta": 106.36}, "sites": [["Cs", "4e", 0.0398, 0.2357, 0.3672], ["Cr", "4e", 0.3941, 0.6431, 0.9431], ["U", "4e", 0.4883, 0.0177, 0.1777], ["O", "4e", 0.1758, 0.6329, 0.9277], ["O", "4e", 0.2376, 0.0555, 0.1206], ["O", "4e", 0.2623, 0.0213, 0.7602], ["O", "4e", 0.4293, 0.7105, 0.7878], ["O", "4e", 0.4651, 0.0594, 0.3956], ["O", "4e", 0.4749, 0.6592, 0.5068]], "relaxed_in": "r²SCAN+U (U = 1 eV on Cr and 1 eV on uranium)", "starting_structure": "a measured one from the Crystallography Open Database"}, "ground_state": {"method": "r²SCAN+U", "program": "dft", "energy_above_hull_meV_per_atom": 0, "magnetic_order": "antiferromagnetic"}, "notes_on_the_results": {"notes": ["In 10²¹ V/m², Vzz comes out as +85.2 (asymmetry 0.18) at U. That isn't given as a value, since the f shell may be partly filled, and this calculation can't be relied on for which of its orbitals are filled.", "By Löwdin's projections, O4's p orbital along the axis of Vzz holds 1.53 electrons, and the two across it 1.65 each on average; O5's p orbital along the axis of Vzz holds 1.71 electrons, and the two across it 1.58 each on average; O6's p orbital along the axis of Vzz holds 1.52 electrons, and the two across it 1.66 each on average. These counts move charge from anions to cations, so they compare only between sites with like neighbours, and to about 0.03 electron. In our tests an imbalance of under 0.2 electron followed the gradient poorly.", "The remaining notes are on the crystal's structure and ground state.", "The electrons with a U may settle in several states, and this is the lowest that a search found in this cell.", "The ground state's band edges weren't searched for again with spin–orbit coupling, so its gap with that may be too wide."]}, "run_times": {"this_property": ["r²SCAN+U single point with electric field gradients (36 atoms, 60 k-points, spin-polarised): 2.1 min on 16 vCPUs (AMD EPYC).", "r²SCAN+U single point (36 atoms, 60 k-points, spin-polarised): 1.9 min on 16 vCPUs (AMD EPYC).", "Together these used 63 vCPU-minutes."]}}